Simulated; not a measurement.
{"formula": "SnGeTe2", "space_group": "Pnma", "property": "one free layer's structure and bands, and the energy to peel it off the crystal", "method": {"name": "r²SCAN+rVV10, with HSE06 for the gap that is marked so", "program": "dft", "known_error": "In our tests its exfoliation energies lay within the wide scatter of measurements for three crystals and 35% under the one measurement for a fourth, the gaps of 11 monolayers were on average a fifth narrower than tunnelling spectra give on a substrate (which itself narrows them), and the ionisation energies of three dichalcogenides were within 0.15 eV of the usual values on a substrate, so that with the narrow gaps their affinities came out 0.4 to 0.6 eV too large, while wide-gap BN's ionisation energy was 1.5 eV too small. Those tests were all without HSE06."}, "notes": ["Energies are for each Å² that the layer has in the crystal.", "X lies along the layer's a, and Y along its b.", "The layer is polar, so its ionisation energies and affinities are for its lower face and then its upper one, by the heights in its structure.", "The layer's other figures leave out spin–orbit coupling.", "The layer was relaxed with about 14 Å of vacuum between its images, keeping its symmetry, and wasn't tested for distortions or unstable vibrations. Its cell is converged to about 0.3% by its stress, with any steps made between relaxations in fixed cells.", "The space group and the ground state are the bulk crystal's, as are the sizes of the errors in the later notes, though their warnings about the method hold for the layer too."], "caution": "Some of these results are doubtful; see the notes after them.", "values": {"exfoliation_energy_meV_per_Å2": 19.9, "exfoliation_energy_meV_per_atom": 134, "exfoliation_energy_from_a_better_stacking_meV_per_Å2": 27.9, "layer_band_gap_eV": 1.6, "layer_gap_is_direct": false, "layer_least_direct_gap_eV": 1.78, "layer_valence_top_at": "a point 0.2 of the way from Γ to X", "layer_conduction_bottom_at": "a point 0.7 of the way from Γ to X", "layer_band_gap_hse06_eV": 1.96, "layer_band_gap_with_spin_orbit_eV": 1.46, "layer_ionisation_energy_eV": [5.21, 5.03], "layer_electron_affinity_eV": [3.61, 3.44], "layer_step_in_vacuum_level_eV": 0.17, "layer_magnetic_order": "none", "layer_thickness_between_outermost_nuclei_Å": 2.05, "layer_strain_when_freed_percent": {"least": -4.4, "greatest": 0.3}, "layer_spacing_in_the_crystal_Å": 5.0, "shortest_contact_between_layers_Å": 3.57}, "structure": {"free_layer": {"layer_group_in_its_standard_setting": "pm11", "cell": {"a": 3.992, "b": 6.463, "gamma": 90.0}, "columns": ["element", "x", "y", "height_Å"], "atoms": [["Sn", 0.0, 0.2329, 1.027], ["Ge", 0.5, 0.7198, -0.872], ["Te", 0.5, 0.2791, -1.027], ["Te", 0.0, 0.7635, 0.98]], "relaxed_in": "r²SCAN+rVV10"}, "bulk_crystal": {"cell": {"a": 6.444, "b": 4.175, "c": 19.996}, "sites": [["Sn", "4c", 0.156, 0.25, 0.057], ["Ge", "4c", 0.3279, 0.25, 0.8365], ["Te", "4c", 0.1172, 0.25, 0.4266], ["Te", "4c", 0.3943, 0.25, 0.6592]], "relaxed_in": "r²SCAN+rVV10", "starting_structure": "a calculated one from the Alexandria database"}}, "ground_state": {"method": "r²SCAN+rVV10", "program": "dft", "energy_above_hull_meV_per_atom": 109, "magnetic_order": "none"}, "notes_on_the_results": {"notes": ["By an estimate from runs of rigid layers, the crystal would gain 8.0 meV/Å² by sliding its layers to another stacking.", "Where the edges lie is less sure than the gap, since other valleys may come close.", "In HSE06, by the DFT code, at the same positions and without spin–orbit coupling or a dipole correction, the layer's gap is 1.96 eV, indirect by 0.15 eV. The crystal's gap in HSE06 is 0.59 eV.", "In the DFT code's r²SCAN+rVV10, with no dipole correction, the layer's gap is 1.46 eV with spin–orbit coupling and 1.59 eV without.", "The shortest contact between the crystal's layers is Ge–Te, which may be partly a chemical bond, unlike those in the van der Waals crystals of our tests.", "The remaining notes are on the crystal's structure and ground state.", "Another structure of this formula, one from Alexandria in space group R-3m, lies 73 meV per atom below the crystal.", "In r²SCAN+rVV10, a gap as narrow as this crystal's is often half the real one, or less."]}, "run_times": {"this_property": ["r²SCAN+rVV10 single point, 34 runs (16 atoms, 80 k-points): 13 to 39 s each on 16 vCPUs (AMD EPYC), summing to 14 min.", "r²SCAN+rVV10 single point, 3 runs (4 atoms, cell with vacuum): from 8 s (16 k-points) to 13 s (40 k-points) on 4 vCPUs (AMD EPYC), summing to 32 s.", "r²SCAN+rVV10 relaxation in a fixed cell, 6 runs (4 atoms, 40 k-points, cell with vacuum): from 19 s (4 steps) to 27 s (8 steps) on 4 vCPUs (AMD EPYC), summing to 2.1 min.", "r²SCAN+rVV10 single point with band energies, 6 runs (4 atoms, 24 k-points, cell with vacuum): from 13 s (bands at 15 k-points) to 39 s (bands at 57 k-points) on 4 vCPUs (AMD EPYC), summing to 2.8 min.", "HSE06 single point with band energies (4 atoms, 24 k-points, bands at 6 k-points): 24 s on 16 vCPUs (AMD EPYC).", "HSE06 single point with band energies, 3 runs (16 atoms, 30 k-points): from 42 s (bands at 4 k-points) to 50 s (bands at 15 k-points) on 32 vCPUs (AMD EPYC), summing to 2.3 min.", "r²SCAN+rVV10+SOC single point with band energies, 2 runs (4 atoms, 16 k-points, cell with vacuum): 11 s (with a search for the band edges over many further k-points) and 16 s (bands at 15 k-points) on 16 vCPUs (AMD EPYC).", "Together these used 5.5 vCPU-hours."]}}